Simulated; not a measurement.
{"formula": "C12H14Cl2N2OS", "space_group": "P-1", "property": "band gap under pressure", "method": {"name": "r²SCAN+rVV10, from cells of slightly less and more volume with the shape and atoms relaxed, at 0 K", "program": "dft", "known_error": "In our tests of r²SCAN on nine mostly stiff crystals without moments, the gap's dE/d ln V was on average 1.0 eV from the measured one and its dE/dP 7 meV per GPa, though a soft crystal's error per GPa can be many times that."}, "notes": ["Its molecules, chains or layers are only weakly bound to one another, so the modulus, and any slope per GPa, is rough.", "The remaining notes are on the crystal's structure and ground state.", "In a crystal of molecules, the gap in r²SCAN+rVV10 was typically 35 to 45% narrower than by G₀W₀ in our tests."], "caution": "Some of these results are doubtful; see the notes after them.", "values": {"gap_slope_with_pressure_meV_per_GPa": -33.2, "gap_slope_with_log_volume_eV": 0.36, "least_direct_gap_slope_with_log_volume_eV": 0.36, "hydrostatic_bulk_modulus_GPa": 10.7}, "structure": {"cell": {"a": 5.641, "b": 10.492, "c": 11.643, "alpha": 89.8, "beta": 86.1, "gamma": 78.21}, "sites": [["C", "2i", 0.0083, 0.2666, 0.4485], ["C", "2i", 0.0288, 0.886, 0.7021], ["C", "2i", 0.0961, 0.8315, 0.5924], ["C", "2i", 0.152, 0.1573, 0.2305], ["C", "2i", 0.1851, 0.3084, 0.3785], ["C", "2i", 0.2059, 0.4663, 0.7718], ["C", "2i", 0.2262, 0, 0.8389], ["C", "2i", 0.2569, 0.2269, 0.7892], ["C", "2i", 0.2602, 0.2542, 0.2702], ["C", "2i", 0.2607, 0.366, 0.9656], ["C", "2i", 0.3314, 0.3472, 0.8365], ["C", "2i", 0.392, 0.6724, 0.1878], ["H", "2i", 0.0091, 0.4821, 0.7873], ["H", "2i", 0.0428, 0.6928, 0.4662], ["H", "2i", 0.068, 0.3672, 0.9852], ["H", "2i", 0.1306, 0.0677, 0.6849], ["H", "2i", 0.2104, 0.112, 0.147], ["H", "2i", 0.249, 0.4559, 0.6793], ["H", "2i", 0.2644, 0.5528, 0.8019], ["H", "2i", 0.2963, 0.4595, 0.9927], ["H", "2i", 0.2946, 0.7577, 0.1442], ["H", "2i", 0.3652, 0.2912, 0.0178], ["H", "2i", 0.3322, 0.5865, 0.1573], ["H", "2i", 0.3419, 0.6833, 0.2799], ["H", "2i", 0.3825, 0.1195, 0.9309], ["H", "2i", 0.4052, 0.2849, 0.2187], ["O", "2i", 0.1714, 0.2264, 0.6952], ["N", "2i", 0.1296, 0.9896, 0.7384], ["N", "2i", 0.2958, 0.1173, 0.8572], ["S", "2i", 0.267, 0.8856, 0.9403], ["Cl", "2i", 0.3082, 0.8894, 0.5035], ["Cl", "2i", 0.3192, 0.4301, 0.4284]], "relaxed_in": "r²SCAN+rVV10", "starting_structure": "a measured one from the Crystallography Open Database"}, "ground_state": {"method": "r²SCAN+rVV10", "program": "dft", "energy_above_hull_meV_per_atom": 233, "band_gap_eV": 3.02, "magnetic_order": "none"}, "notes_on_the_results": {"notes": ["With 2% less and more volume (steps of 0.02 in ln V), and the shape and atoms relaxed, the pressure changes by +0.24 and −0.19 GPa, which is a bulk modulus of 10.7 GPa. Each 1% of volume changes a by 0.22%, b by 0.37% and c by 0.36%, and the angles too.", "The r²SCAN+rVV10 gap changes by −7 meV when squeezed and by +7 meV when stretched, so dE/d ln V is 0.36 eV and dE/dP is −33.2 meV per GPa.", "The gap stays direct, so the least direct gap has nearly the same slope.", "A slope of under 1 eV in the volume is within the method's error, so even its sign is unsure."]}, "run_times": {"this_property": ["r²SCAN+rVV10 relaxation in a fixed cell, 11 runs (64 atoms, 72 k-points): from 32 s (1 step) to 4.4 min (10 steps) on 16 vCPUs (Intel Xeon), summing to 25 min.", "r²SCAN+rVV10 single point with band energies, 3 runs (64 atoms, 16 k-points): from 34 s (bands at 44 k-points) to 45 s (bands at 37 k-points) on 16 vCPUs (Intel Xeon), summing to 1.9 min.", "Together these used 7.2 vCPU-hours."]}}